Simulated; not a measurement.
{"fragment": "N(CH3)2", "formula": "C2H6N", "face": "θ-CuAl₂(001)", "about": "Part of a network of reactions for the thermal atomic layer deposition of CuAl2 on itself. The slab was cut from the crystal at rev-vdW-DF2's lattice (a = 6.044, c = 4.870 Å), and is 7.1 Å thick, with its lowest 55% of atoms held and Al outermost. In rev-vdW-DF2 it had the lowest surface energy of 29 endings of 9 low-index faces that aren't polar, each in its smallest cell, at chemical potentials midway between those of the film's equilibria with its two neighbouring solids. In rev-vdW-DF2's tests of this slab with Cl, CO and an adatom, a finer k-mesh than the energies' moved an energy of adsorption by up to 0.07 eV (5.8%), a wider cell (where the site was the same) by 0.02 eV (1.8%), and more held layers by 0.10 eV (8.0%), where the percentages are of those energies' mean size. The film is taken to be this form of the crystal, though it may grow in another, or be amorphous.", "method": "Plane-wave PAW DFT. rev-vdW-DF2 made the structures and vibrations, from starts that learned potentials proposed, and r²SCAN+rVV10, optB88-vdW and RPBE are single points on those structures. optB88-vdW is close kin to rev-vdW-DF2, so their agreement shows little, and RPBE has no dispersion, so it binds large fragments too weakly. A star marks what is adsorbed. Each fragment is alone in its cell on a clean face, where a film that grows is crowded and rough. Energies are electronic, with no zero-point energy unless they say so. The slab is Al64Cu24, with its lowest 48 atoms held, in a cell of 1.46 nm² by 25 Å, with a dipole correction. Its k-mesh is 3×3 for structures and 3×3 for energies, which are extrapolated from a Gaussian smearing of 0.2 eV. Each energy had a search for lower electronic states. rev-vdW-DF2's also tested for a magnet, and the other methods have spin only where it found one. Free molecules and solids were relaxed in rev-vdW-DF2 too, in cells and meshes of their own, and each method has one cutoff for them and the slab. Atoms count as bonded within 1.22 times the sum of their covalent radii plus 0.1 Å, and hollows of different stacking aren't told apart. Wavenumbers are with the slab held still, so by the reduced mass the stretch of a bond to one of its atoms is too low, by up to about half where that atom is much the lighter.", "search": "The learned potential PET-MAD relaxed 112 starts, which were made by docking it at random sites. It then tried 64 changes to the lowest. Another learned potential relaxed 144 more starts. DFT relaxed 2 of the proposed structures.", "known_errors": ["Against 9 binding energies of H, O and small molecules on Ru, Rh and Ir, derived from measurements, the mean absolute error was 0.33 eV (29% of the mean size) in rev-vdW-DF2, 0.49 (43%) in r²SCAN+rVV10, 0.33 (29%) in optB88-vdW and 0.29 (25%) in RPBE. In rev-vdW-DF2, all of them were too strong. RPBE's error is mostly that of NH₃ and two alkanes, which it binds too weakly or not at all. In rev-vdW-DF2, 7 differences between them of over 0.2 eV (0.61 on average) were 25% off, and 100% had the right sign. So rev-vdW-DF2 missed our pass mark (0.2 eV and 25%, with differences under 50% off and 85% right in sign). Trends between faces are barely tested. No measured case had a halogen, a precursor or a large ligand, or was on Mo or a compound.", "A random 75 early fragments were searched again, about three times as hard and from another seed. In rev-vdW-DF2 that found a state over 0.1 eV lower (3% of a mean formation energy) in 6 of them, by at most 0.8 eV. The larger ones among them had had about 50 to 65 starts on PET-MAD, where later ones have 112."], "first_starts_that_became_something_else_on_PET-MAD": {"CH3NCH2* + H*": 8}, "formation_energy_eV": {"reaction": "2 CH4(g) + NH3(g) → N(CH3)2* + 2.5 H2(g)", "rev-vdW-DF2": 0.85, "r²SCAN+rVV10": 0.89, "optB88-vdW": 0.76, "RPBE": 1.88, "range": "1.12 eV, 102% of their mean size (0.13 eV without RPBE)", "signs": "agree"}, "in_rev-vdW-DF2": {"bonded": "N to 2 Al", "bonds_to_the_slab_Å": {"N5–Al(s)": [2.03, 2.04]}, "own_bonds_Å": {"C1–H2": 1.1, "C1–H3": 1.1, "C1–H4": 1.1, "C1–N5": 1.49, "N5–C6": 1.49, "C6–H7": 1.1, "C6–H8": 1.1, "C6–H9": 1.1}, "bader_charge_e": -0.95, "bader_charges_e": {"C1": 0.29, "H2": 0.01, "H3": -0.04, "H4": 0.01, "N5": -1.5, "C6": 0.29, "H7": -0.04, "H8": 0.01, "H9": 0.01}, "work_function_eV": {"clean": 4.06, "with_it": 3.62}, "largest_move_of_a_slab_atom_Å": 0.32, "wavenumbers_cm-1": "62 124 140 165 169 254 273 377 487 866 994 1060 1068 1124 1168 1376 1385 1405 1406 1427 1444 2891 2894 2950 2953 2970 2973", "poses_and_their_eV_above_it_on_the_structures_mesh": [["N to 2 Al", 0.0], ["N to 2 Al", 0.11]], "structure_Å": "C1 0.00 0.00 2.38; H2 0.63 0.63 3.03; H3 0.67 -0.67 1.82; H4 -0.64 -0.63 3.02; N5 -0.83 0.84 1.48; C6 -1.66 1.67 2.39; H7 -2.30 2.36 1.83; H8 -1.01 2.28 3.04; H9 -2.31 1.03 3.01; Al(s) -1.84 -0.18 0.04; Al(s) 0.20 1.86 0.05"}, "run_times": ["a search for a fragment's poses with the learned potential PET-MAD (97 atoms): 433 s on 16 vCPUs (AMD EPYC).", "relaxations with a learned potential, and not DFT (97 atoms): 19 s on one shared H100.", "rev-vdW-DF2 relaxation of a slab, 3 runs (88 to 97 atoms): 45 to 185 s each on 16 vCPUs (AMD EPYC).", "rev-vdW-DF2 single point on a slab, with a search for lower electronic states, 3 runs (88 to 97 atoms): 29 to 389 s each on 16 vCPUs (AMD EPYC).", "r²SCAN+rVV10 single point on a slab, with a search for lower electronic states, 2 runs (88 to 97 atoms): 112 to 166 s each on 16 vCPUs (AMD EPYC).", "optB88-vdW single point on a slab, with a search for lower electronic states, 2 runs (88 to 97 atoms): 32 to 83 s each on 16 vCPUs (AMD EPYC).", "RPBE single point on a slab, with a search for lower electronic states, 2 runs (88 to 97 atoms): 34 to 35 s each on 16 vCPUs (AMD EPYC).", "rev-vdW-DF2 force constants of an adsorbate by finite differences in the DFT code, 2 runs (97 atoms): 697 to 841 s each on 16 vCPUs (AMD EPYC)."]}